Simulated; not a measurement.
{"molecule": "SiH3Ph", "what": "How phenylsilane ionises, takes up an electron and breaks into ions, in the gas", "formula": "C6H8Si", "ligands": {"Ph": "phenyl"}, "about": "Each species is calculated as one molecule in vacuum, in its lowest form found. Molecules are chosen to fill series, and some have never been made.", "series": ["The ions of MH3Ph, in the gas", "The ions of SiPhX3, in the gas", "The ions of SiH3X, in the gas", "The ions of SiHₙPh, in the gas", "Ions by the loss of H from MH3Ph, in the gas", "Ions by the loss of X from SiPhX3, in the gas", "Ions by the loss of H from SiH3X, in the gas", "Ions by the loss of Ph from MH3Ph, in the gas", "Ions by the loss of Ph from SiPhX3, in the gas", "Ions by the loss of X from SiH3X, in the gas", "Ions by the loss of Ph from SiHₙPh, in the gas"], "method": {"program": "PySCF 2.15.1, with density fitting. Our own code converges most of its orbitals, by direct minimisation, moves the atoms, and does some of its sums in a faster order.", "structures": "Relaxed in ωB97X-D3(BJ) and def2-TZVP (def2-SVP on C and H past 12 atoms), with core potentials beyond Kr, and with diffuse s and p functions for an anion. Differences of its forces gave the harmonic vibrations. Hirshfeld's charges and spins rest on spherical, spin-restricted Hartree–Fock atoms in their ground configurations, with fractional fillings.", "search": "A neutral's shapes, conformers and spins were searched with the learned potential OrbMol-v2, and then with DFT. Each ion was relaxed in its likely spins, first in def2-SVP, from the neutral's structure, from forms that the potential proposed and, with up to 8 atoms, from stretched and bent ones. It's the lowest form that any start reached, even if its bonds changed. Other isomers weren't searched for, and may lie lower.", "energies": "Differences of single points on those structures, with all electrons and scalar relativity (X2C), in x2c-TZVPPall with diffuse s, p and d functions (on H, x2c-TZVPall with a diffuse s). Each electronic state is the lowest found in ωB97X-D3(BJ), and the other methods start from it. Open shells are unrestricted, and so is a singlet where that was found to lower it. The main method is ωB97M-V, whose VV10 term is added after convergence, and B2GP-PLYP is a double hybrid. Each species has the spin that is lowest in ωB97M-V, unless all three other functionals put another lower. PBE0, and r²SCAN more so, tend to spread a hole or an extra electron too widely, which makes such ions too stable. An anion counts only if it holds its electron, in ωB97M-V and at its own structure, since the energy of one that doesn't depends on the basis.", "CCSD(T)": "On BHandHLYP's determinant of the same state, in x2c-QZVPPall with diffuse s to f functions (on H, x2c-TZVPPall with diffuse s and p). The empty orbitals are cut to the natural ones with fillings over about 10⁻⁴, and MP2 adds the rest. The valence is correlated, with the outer core of groups 1 to 12 and the filled d shell of groups 13 and 14. It isn't extrapolated to a complete basis.", "shared_terms": "Every method's value includes the same spin–orbit shift, from two-component X2C with Boettger's screening, in a split-valence basis, with 30% exact and 70% non-collinear Slater exchange, whose spin part is scaled where a transition metal's spin would otherwise change. In tests that scaling itself lowered a state by up to 0.14 eV (2% of an ionisation energy), and which states had it isn't recorded. The shift can also miss much of a degenerate level's lowering, which matters most in small radicals of heavy metals. Adiabatic values and thresholds are for 0 K, with the same unscaled zero-point energies. Vertical ones have none. An affinity is positive where the anion lies below the neutral.", "neutrals_whose_search_was_refined_in_PBE0-D3(BJ)_in_dft": ["SiH3Ph", "SiH3", "Ph"]}, "checks_against_measurements": ["On 58 measured vertical ionisation energies of main-group molecules (all closed-shell, and mostly halides, hydrides and organics), ωB97M-V is off by a mean of 0.14 eV (1.3%), which passes the limit of 3% that was set beforehand, as do its trends. It had no case like this one, so this counts as unchecked.", "On 34 measured adiabatic ionisation energies of main-group molecules (mostly small hydrides, halides and alkyls, and none of Ga, In, Sn or Zn), ωB97M-V is off by a mean of 0.16 eV (1.6%), which passes the limit of 3% that was set beforehand, as do its trends. It had no case like this one, so this counts as unchecked.", "On 16 measured thresholds of dissociative ionisation (of halomethanes, three hydrides and three carbonyls), ωB97M-V is off by a mean of 0.25 eV (2.1%), which passes the limit of 3% that was set beforehand, as do its trends. It had no case like this one, so this counts as unchecked.", "Vertical affinities and the other thresholds have no check of their own."], "check_of_the_search": "120 of these molecules, of up to 25 atoms, were drawn at random and calculated again from other starts, with twice the search. Of 63 main-group ones, 59 kept their ionisation energies and adiabatic affinity within 0.05 eV (about 0.5% of an ionisation energy), and in 1 a value changed by over 0.2 eV or only one search found the ion. Of 57 with a transition metal, 54 kept their ionisation energies and adiabatic affinity within 0.05 eV (about 0.5% of an ionisation energy), and in none a value changed by over 0.2 eV or only one search found the ion.", "check_in_a_second_code": "Psi4 1.11 repeated ωB97M-V's single points for 56 small molecules drawn at random, from its own first guess and with no search for the electronic state. Of 99 adiabatic ionisation energies and affinities, 88 agree within 0.02 eV (about 0.2% of an ionisation energy, or 1% of an affinity), and 9 differ by over 0.1 eV. In 8 of those Psi4's total energies are the higher, as they would be if it stopped in a higher state. The median difference is 0.3 meV. ", "ionisation": {"vertical_ionisation_energy": {"eV": {"ωB97M-V": 9.23, "PBE0-D3(BJ)": 9.14, "r²SCAN-D4": 9.08, "B2GP-PLYP-D3(BJ)": 9.28, "CCSD(T)": 9.38}, "agreement": "They agree on its sign, and span 0.30 eV (3% of ωB97M-V's).", "of_which_eV": {"spin–orbit": 0.0}}, "adiabatic_ionisation_energy": {"eV": {"ωB97M-V": 8.96, "PBE0-D3(BJ)": 8.92, "r²SCAN-D4": 8.86, "B2GP-PLYP-D3(BJ)": 9.03, "CCSD(T)": 9.11}, "agreement": "They agree on its sign, and span 0.25 eV (3% of ωB97M-V's).", "of_which_eV": {"zero-point": -0.07, "spin–orbit": 0.0}}, "the_ion's_relaxation_from_the_neutral's_structure_in_ωB97M-V_eV": -0.19, "the_orbital_that_is_emptied_in_ωB97M-V": {"percent_on": {"C 2p": 93, "H 1s": 5}, "rms_radius_Å": 2.0, "without_that_electron_it_is_a": "doublet"}}, "attachment": {"notes": ["At the neutral's structure, SiH3Ph⁻ isn't bound in these calculations, so no vertical affinity is given.", "No form of SiH3Ph⁻ was found that holds its electron and lies less than 1 eV above SiH3Ph, in ωB97X-D3(BJ) and without zero-point energy."]}, "breaking": {"a_threshold_is": "The least energy that an electron has to bring, for two parts at rest in their lowest forms. An ion can appear later than that, since no barrier or rate of breaking is calculated, and attachment happens only at the molecule's resonances, which aren't calculated either. A negative threshold means that the step gives out energy. To break a bond into neutrals or an ion pair, an electron usually has to excite the molecule first, which can take several eV more than the energy given. Only the breaks that are listed were calculated, and another, such as one within a ligand or the loss of H2 or HX, may need less.", "breaks": [{"parts": [{"species": "SiH2Ph", "name": "dihydrido(phenyl)silicon", "spins": {"SiH2Ph": "doublet", "SiH2Ph⁺": "singlet", "SiH2Ph⁻": "singlet"}, "in_ωB97M-V_eV": {"adiabatic ionisation energy": 6.67, "adiabatic electron affinity": 1.53}}, {"species": "H", "name": "hydrogen atom", "spins": {"H": "doublet", "H⁺": "singlet", "H⁻": "singlet"}, "in_ωB97M-V_eV": {"adiabatic ionisation energy": 13.45, "adiabatic electron affinity": 0.76}}], "thresholds": [{"bond dissociation energy at 0 K": "SiH3Ph → SiH2Ph + H", "eV": {"ωB97M-V": 3.86, "PBE0-D3(BJ)": 3.62, "r²SCAN-D4": 3.61, "B2GP-PLYP-D3(BJ)": 3.78, "CCSD(T)": 3.84}, "agreement": "They agree on its sign, and span 0.25 eV (6% of ωB97M-V's).", "of_which_eV": {"zero-point": -0.26, "spin–orbit": 0.0}}, {"dissociative ionisation": "e⁻ + SiH3Ph → SiH2Ph⁺ + H + 2 e⁻", "eV": {"ωB97M-V": 10.53, "PBE0-D3(BJ)": 10.45, "r²SCAN-D4": 10.51, "B2GP-PLYP-D3(BJ)": 10.43, "CCSD(T)": 10.64}, "agreement": "They agree on its sign, and span 0.21 eV (2% of ωB97M-V's).", "of_which_eV": {"zero-point": -0.22, "spin–orbit": 0.0}, "dissociation_energy_of_SiH3Ph⁺_into_these_in_ωB97M-V_eV": 1.57}, {"dissociative ionisation": "e⁻ + SiH3Ph → SiH2Ph + H⁺ + 2 e⁻", "eV": {"ωB97M-V": 17.31, "PBE0-D3(BJ)": 17.25, "r²SCAN-D4": 17.22, "B2GP-PLYP-D3(BJ)": 17.35, "CCSD(T)": 17.44}, "agreement": "They agree on its sign, and span 0.22 eV (1% of ωB97M-V's).", "of_which_eV": {"zero-point": -0.26, "spin–orbit": 0.0}, "dissociation_energy_of_SiH3Ph⁺_into_these_in_ωB97M-V_eV": 8.35}, {"dissociative attachment": "e⁻ + SiH3Ph → SiH2Ph⁻ + H", "eV": {"ωB97M-V": 2.32, "PBE0-D3(BJ)": 2.22, "r²SCAN-D4": 2.23, "B2GP-PLYP-D3(BJ)": 2.37, "CCSD(T)": 2.33}, "agreement": "They agree on its sign, and span 0.15 eV (6% of ωB97M-V's).", "of_which_eV": {"zero-point": -0.32, "spin–orbit": 0.0}}, {"dissociative attachment": "e⁻ + SiH3Ph → SiH2Ph + H⁻", "eV": {"ωB97M-V": 3.1, "PBE0-D3(BJ)": 3.03, "r²SCAN-D4": 2.93, "B2GP-PLYP-D3(BJ)": 3.27, "CCSD(T)": 3.12}, "agreement": "They agree on its sign, and span 0.34 eV (11% of ωB97M-V's).", "of_which_eV": {"zero-point": -0.26, "spin–orbit": 0.0}}, {"ion pair": "e⁻ + SiH3Ph → SiH2Ph⁺ + H⁻ + e⁻", "eV": {"ωB97M-V": 9.77, "PBE0-D3(BJ)": 9.87, "r²SCAN-D4": 9.84, "B2GP-PLYP-D3(BJ)": 9.92, "CCSD(T)": 9.92}, "agreement": "They agree on its sign, and span 0.15 eV (2% of ωB97M-V's).", "of_which_eV": {"zero-point": -0.22, "spin–orbit": 0.0}}]}, {"parts": [{"species": "SiH3", "name": "silyl radical", "spins": {"SiH3": "doublet", "SiH3⁺": "singlet", "SiH3⁻": "singlet"}, "in_ωB97M-V_eV": {"adiabatic ionisation energy": 7.97, "adiabatic electron affinity": 1.45}}, {"species": "Ph", "name": "phenyl radical", "spins": {"Ph": "doublet", "Ph⁺": "singlet", "Ph⁻": "singlet"}, "in_ωB97M-V_eV": {"adiabatic ionisation energy": 8.08, "adiabatic electron affinity": 1.12}}], "thresholds": [{"bond dissociation energy at 0 K": "SiH3Ph → SiH3 + Ph", "eV": {"ωB97M-V": 4.2, "PBE0-D3(BJ)": 3.99, "r²SCAN-D4": 3.8, "B2GP-PLYP-D3(BJ)": 4.17, "CCSD(T)": 4.16}, "agreement": "They agree on its sign, and span 0.40 eV (10% of ωB97M-V's).", "of_which_eV": {"zero-point": -0.2, "spin–orbit": 0.0}}, {"dissociative ionisation": "e⁻ + SiH3Ph → SiH3⁺ + Ph + 2 e⁻", "eV": {"ωB97M-V": 12.17, "PBE0-D3(BJ)": 12.21, "r²SCAN-D4": 12.14, "B2GP-PLYP-D3(BJ)": 12.18, "CCSD(T)": 12.26}, "agreement": "They agree on its sign, and span 0.12 eV (1% of ωB97M-V's).", "of_which_eV": {"zero-point": -0.17, "spin–orbit": 0.0}, "dissociation_energy_of_SiH3Ph⁺_into_these_in_ωB97M-V_eV": 3.21}, {"dissociative ionisation": "e⁻ + SiH3Ph → SiH3 + Ph⁺ + 2 e⁻", "eV": {"ωB97M-V": 12.28, "PBE0-D3(BJ)": 12.24, "r²SCAN-D4": 12.04, "B2GP-PLYP-D3(BJ)": 12.33, "CCSD(T)": 12.4}, "agreement": "They agree on its sign, and span 0.36 eV (3% of ωB97M-V's).", "of_which_eV": {"zero-point": -0.25, "spin–orbit": 0.0}, "dissociation_energy_of_SiH3Ph⁺_into_these_in_ωB97M-V_eV": 3.31}, {"dissociative attachment": "e⁻ + SiH3Ph → SiH3⁻ + Ph", "eV": {"ωB97M-V": 2.75, "PBE0-D3(BJ)": 2.67, "r²SCAN-D4": 2.53, "B2GP-PLYP-D3(BJ)": 2.92, "CCSD(T)": 2.79}, "agreement": "They agree on its sign, and span 0.39 eV (14% of ωB97M-V's).", "of_which_eV": {"zero-point": -0.25, "spin–orbit": 0.0}}, {"dissociative attachment": "e⁻ + SiH3Ph → SiH3 + Ph⁻", "eV": {"ωB97M-V": 3.08, "PBE0-D3(BJ)": 3.07, "r²SCAN-D4": 2.95, "B2GP-PLYP-D3(BJ)": 3.11, "CCSD(T)": 3.04}, "agreement": "They agree on its sign, and span 0.16 eV (5% of ωB97M-V's).", "of_which_eV": {"zero-point": -0.26, "spin–orbit": 0.0}}, {"ion pair": "e⁻ + SiH3Ph → SiH3⁻ + Ph⁺ + e⁻", "eV": {"ωB97M-V": 10.83, "PBE0-D3(BJ)": 10.92, "r²SCAN-D4": 10.77, "B2GP-PLYP-D3(BJ)": 11.09, "CCSD(T)": 11.02}, "agreement": "They agree on its sign, and span 0.32 eV (3% of ωB97M-V's).", "of_which_eV": {"zero-point": -0.3, "spin–orbit": 0.0}}]}], "notes": ["In ωB97M-V the lowest dissociative ionisation here is e⁻ + SiH3Ph → SiH2Ph⁺ + H + 2 e⁻, at 10.53 eV. It's the lowest in the other methods too.", "In ωB97M-V the lowest dissociative attachment here is e⁻ + SiH3Ph → SiH2Ph⁻ + H, at 2.32 eV. It's the lowest in the other methods too."]}, "structures": [{"species": "SiH3Ph", "spin": "singlet", "in_ωB97X-D3(BJ)": {"parts": [{"part": "Si", "count": 1, "Hirshfeld_charge_e": 0.31}, {"part": "H", "count": 3, "distances_Å": {"Si–H": 1.487}, "Hirshfeld_charge_e": -0.08}, {"part": "Ph", "count": 1, "distances_Å": {"Si–C": 1.867}, "Hirshfeld_charge_e": -0.08}], "angles_degrees": {"C–Si–H": [109, 110, 111], "H–Si–H": [108, 109]}, "zero_point_energy_eV": 3.178, "atoms_Å": "Si 0.000 0.000 0.000; H 1.269 0.076 0.773; H -0.093 1.167 -0.916; H 0.037 -1.244 -0.816; C -1.486 -0.820 2.293; C -2.588 -0.836 3.148; C -3.693 -0.024 2.878; C -3.690 0.802 1.753; C -2.584 0.815 0.900; C -1.467 0.003 1.155; H -0.626 -1.459 2.519; H -2.587 -1.483 4.030; H -4.557 -0.034 3.548; H -4.551 1.442 1.540; H -2.591 1.470 0.023"}}, {"species": "SiH3Ph⁺", "spin": "doublet", "⟨S²⟩_in_ωB97M-V": 0.77, "starts_relaxed": {"by the learned potential": 20, "by DFT": 2}, "in_ωB97X-D3(BJ)": {"parts": [{"part": "Si", "count": 1, "Hirshfeld_charge_e": 0.39, "Hirshfeld_spin": 0.03}, {"part": "H", "count": 3, "distances_Å": {"Si–H": 1.476}, "Hirshfeld_charge_e": -0.04, "Hirshfeld_spin": 0.0}, {"part": "Ph", "count": 1, "distances_Å": {"Si–C": 1.905}, "Hirshfeld_charge_e": 0.72, "Hirshfeld_spin": 0.93}], "angles_degrees": {"C–Si–H": [105, 108], "H–Si–H": [111, 113, 114]}, "zero_point_energy_eV": 3.104, "atoms_Å": "Si 0.000 0.000 0.000; H -0.845 1.209 -0.051; H -0.253 -0.949 -1.109; H 1.446 0.297 0.135; C -1.422 -0.464 2.516; C -1.718 -1.179 3.648; C -1.051 -2.424 3.894; C -0.085 -2.936 2.988; C 0.210 -2.217 1.858; C -0.451 -0.956 1.585; H -1.923 0.487 2.315; H -2.457 -0.816 4.368; H -1.294 -2.988 4.801; H 0.409 -3.888 3.200; H 0.951 -2.592 1.146"}}], "run_times": ["ωB97X-D3(BJ) relaxations of a neutral species, with its vibrations, and its single points in four functionals and with spin–orbit coupling, and its ions at that structure, its Hartree–Fock orbitals and its dipole in small fields, in PySCF, 2 runs (14 to 15 atoms): 282 to 698 s each on 8 vCPUs (AMD EPYC).", "CCSD(T) in a quadruple-zeta basis, in PySCF, 9 runs (14 to 15 atoms): 253 to 1,563 s each on 16 vCPUs (AMD EPYC, Intel Xeon).", "search over the ions' shapes, conformers and spins, with the learned potential OrbMol-v2, 4 runs (4 to 15 atoms): 14 to 83 s each on 4 vCPUs (AMD EPYC).", "ωB97X-D3(BJ) relaxations of a cation, with its vibrations, and its single points in four functionals and with spin–orbit coupling, in PySCF, 2 runs (14 to 15 atoms): 400 to 476 s each on 8 vCPUs (AMD EPYC, Intel Xeon).", "ωB97X-D3(BJ) relaxations of an anion, in PySCF (15 atoms): 223 s on 8 vCPUs (AMD EPYC).", "search over shapes, conformers and spins, with the learned potential OrbMol-v2 (14 atoms): 32 s on 4 vCPUs (Intel Xeon).", "ωB97X-D3(BJ) relaxations of an anion, with its vibrations, and its single points in four functionals and with spin–orbit coupling, in PySCF (14 atoms): 314 s on 8 vCPUs (AMD EPYC).", "ωB97X-D3(BJ) relaxations of a neutral species, with its vibrations, and its single points in four functionals and with spin–orbit coupling, and its ions at that structure, its Hartree–Fock orbitals and its dipole in small fields, in PySCF, 3 runs (1 to 11 atoms): 6 to 1,164 s each on 4 vCPUs (AMD EPYC, Intel Xeon).", "CCSD(T) in a quadruple-zeta basis, in PySCF, 6 runs (1 to 4 atoms): 4 to 25 s each on 4 vCPUs (AMD EPYC).", "ωB97X-D3(BJ) relaxations of a cation, with its vibrations, and its single points in four functionals and with spin–orbit coupling, in PySCF, 3 runs (1 to 11 atoms): 4 to 620 s each on 4 vCPUs (AMD EPYC).", "ωB97X-D3(BJ) relaxations of an anion, with its vibrations, and its single points in four functionals and with spin–orbit coupling, in PySCF, 3 runs (1 to 11 atoms): 4 to 691 s each on 4 vCPUs (AMD EPYC, Intel Xeon).", "CCSD(T) in a quadruple-zeta basis, in PySCF, 6 runs (11 atoms): 66 to 572 s each on 8 vCPUs (AMD EPYC)."]}